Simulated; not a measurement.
{"step": "RhCl(CO)2* → Rh(CO)2* + Cl*", "face": "RhAl(110)", "about": "Part of a network of reactions for the thermal atomic layer deposition of RhAl on itself. The slab was cut from the crystal at rev-vdW-DF2's lattice (a = 2.990 Å), and is 6.4 Å thick, with its lowest 50% of atoms held and Al and Rh outermost. In rev-vdW-DF2 it had the lowest surface energy of 8 endings of 5 low-index faces that aren't polar, each in its smallest cell, at chemical potentials midway between those of the film's equilibria with its two neighbouring solids. In rev-vdW-DF2's tests of this slab with Cl, CO and an adatom, a finer k-mesh than the energies' moved an energy of adsorption by up to 0.04 eV (2.3%), a wider cell (where the site was the same) by 0.009 eV (0.5%), and more held layers by 0.06 eV (3.7%), where the percentages are of those energies' mean size.", "method": "Plane-wave PAW DFT in our DFT code. rev-vdW-DF2 made the structures and vibrations, from starts that learned potentials proposed, and r²SCAN+rVV10, optB88-vdW and RPBE are single points on those structures. optB88-vdW is close kin to rev-vdW-DF2, so their agreement shows little, and RPBE has no dispersion, so it binds large fragments too weakly. A star marks what is adsorbed. Each fragment is alone in its cell on a clean face, where a film that grows is crowded and rough. Energies are electronic, with no zero-point energy unless they say so. The slab is Al32Rh32, with its lowest 32 atoms held, in a cell of 1.01 nm² by 25 Å, with a dipole correction. Its k-mesh is 2×2 shifted for structures and 3×3 for energies, which are extrapolated from a Gaussian smearing of 0.2 eV. Each energy had a search for lower electronic states. rev-vdW-DF2's also tested for a magnet, and the other methods have spin only where it found one. Wavenumbers are with the slab held still, so by the reduced mass the stretch of a bond to one of its atoms is too low, by up to about half where that atom is much the lighter. Reactants and products are each at their lowest found, and apart, from runs that aren't among those timed here. For a metal complex that any cycle doses, a whole silane, H2, O2, O3 and N2O, that is only among the forms in which it lands from the gas. Free molecules and solids were relaxed in rev-vdW-DF2 too, in cells and meshes of their own, and each method has one cutoff for them and the slab. Atoms count as bonded within 1.22 times the sum of their covalent radii plus 0.1 Å, and hollows of different stacking aren't told apart.", "search": "The learned potential PET-MAD began 18 scans and 40 guesses with the bonds half made, and refined the lowest, which it also tried at 24 other places. Another learned potential climbed from 32 copies of the lowest tops. DFT tried 2 of the lowest paths, and a lower one may exist. Moves between sites and conformers are taken to be faster than the step. One calculator jumped between all these structures, which is the likely cause of any warning on its trajectory's energy.", "known_errors": ["Against 15 barriers of small molecules on Ru, Rh, Ir and NiAl, derived from measurements (three are those of functionals that match molecular beams, one of them RPBE), the mean absolute error was 0.41 eV (46% of the mean size) in rev-vdW-DF2, 0.50 (55%) in r²SCAN+rVV10, 0.35 (39%) in optB88-vdW and 0.16 (18%) in RPBE. On average rev-vdW-DF2 put the 7 from the gas 0.56 eV (77%) too low, the 5 splittings on the surface 0.29 eV (31%) too low and the 3 recombinations 0.28 eV (22%) too high. In rev-vdW-DF2, 29 differences between them of over 0.2 eV (0.87 on average) were 58% off, and 86% had the right sign. So rev-vdW-DF2 missed our pass mark (0.2 eV and 25%, with differences under 50% off and 85% right in sign). RPBE met it. Trends between faces are barely tested. No measured case had a halogen, a precursor or a large ligand, or was on Mo or a silicide.", "In all 26 whole reactions that were checked against tabulated enthalpies (of metal halides, carbonyls and RuO₄), all four methods put the way from the gaseous precursor to the film too far uphill, by a mean 1.6 to 1.9 eV a molecule (47% to 57% of the mean size). Their spread doesn't show this error, and how it's shared among the steps is unknown.", "A random 162 steps were searched again on PET-MAD alone, about three times as hard and from another seed. In rev-vdW-DF2 its top was over 0.1 eV lower (about 14% of a typical barrier) in 24, and that much higher in 11. Only 10 of the lower ones were converged saddles that lead to the products, and those were at most 0.5 eV lower.", "As a test of the program alone, VASP made r²SCAN+rVV10 single points on the same structures for 1099 steps of smaller fragments without spin. Its barriers differed from our DFT code's by a mean 0.004 eV (0.6% of their mean size), and by at most 0.03."], "outcome": "In DFT a rough band between a minimum of the reactants and one of the products showed no saddle above both, so the top is the highest minimum on it.", "top_above_the_reactants_eV": {"rev-vdW-DF2": 0.14, "r²SCAN+rVV10": 0.1, "optB88-vdW": 0.14, "RPBE": 0.09, "range": "0.05 eV, 43% of their mean size (0.04 eV without RPBE)"}, "top_above_the_free_molecule_eV": {"rev-vdW-DF2": -3.2, "r²SCAN+rVV10": -3.6, "optB88-vdW": -3.15, "RPBE": -1.77, "range": "1.83 eV, 62% of their mean size (0.45 eV without RPBE)", "signs": "agree"}, "reaction_energy_eV": {"rev-vdW-DF2": -0.73, "r²SCAN+rVV10": -0.78, "optB88-vdW": -0.73, "RPBE": -0.74, "range": "0.05 eV, 7% of their mean size (0.05 eV without RPBE)", "signs": "agree"}, "rates": {"about": "By transition-state theory, at kT/h over the highest in free energy of the top and the two sides, with no tunnelling, diffusion or count of equivalent paths. Where two fragments meet, a constant is per site, and is to be multiplied by both coverages. The adsorbate's atoms vibrate harmonically on a rigid slab, with imaginary modes and those under 50 cm⁻¹ raised to that, which understates the entropy of what is loosely bound.", "°C": [200, 300, 400], "forward": {"rev-vdW-DF2_zero_point_change_to_the_top_eV": -0.01, "rev-vdW-DF2_prefactor_over_the_top_at_300_°C_per_s": "3.3e+13", "log10_rate_constant_per_s": {"rev-vdW-DF2": [12.1, 12.4, 12.7], "r²SCAN+rVV10": [12.5, 12.8, 13.0], "optB88-vdW": [12.1, 12.4, 12.7], "RPBE": [12.5, 12.8, 13.0], "range": [0.4, 0.4, 0.3], "range_without_RPBE": [0.4, 0.4, 0.3]}}, "backward": {"rev-vdW-DF2_zero_point_change_to_the_top_eV": 0.0, "rev-vdW-DF2_prefactor_over_the_top_at_300_°C_per_s": "1.9e+13", "log10_rate_constant_per_s": {"rev-vdW-DF2": [4.0, 5.6, 6.8], "r²SCAN+rVV10": [3.9, 5.6, 6.8], "optB88-vdW": [3.9, 5.6, 6.8], "RPBE": [4.3, 5.9, 7.1], "range": [0.4, 0.3, 0.3], "range_without_RPBE": [0.1, 0.0, 0.0]}}, "from_the_gas": {"about": "Of an ideal gas that is trapped at every collision, and then either leaves or takes this step, on 15 sites a nm².", "collisions_per_site_and_s_at_10_Pa": [5800.0, 5300.0, 4900.0], "log10_chance_per_collision": {"rev-vdW-DF2": [0.0, 0.0, 0.0], "r²SCAN+rVV10": [0.0, 0.0, 0.0], "optB88-vdW": [0.0, 0.0, 0.0], "RPBE": [0.0, 0.0, 0.0], "range": [0.0, 0.0, 0.0], "range_without_RPBE": [0.0, 0.0, 0.0]}}}, "in_rev-vdW-DF2": {"apart": {"RhCl(CO)2*": "Rh to 1 Al and 2 Rh; C to 1 Rh (×2); Cl to 1 Al and 1 Rh", "Rh(CO)2*": "Rh to 2 Al and 2 Rh; C to 1 Rh (×2)", "Cl*": "Cl to 1 Al and 2 Rh"}, "along_the_path": {"before": {"eV_against_the_top_on_the_structures_mesh": -0.15, "parting_Rh1–Cl6_Å": 2.58, "bonded": "Rh to 1 Al and 2 Rh; C to 1 Rh (×2); Cl to 1 Al and 1 Rh"}, "top": {"eV_against_the_top_on_the_structures_mesh": 0.0, "parting_Rh1–Cl6_Å": 3.69, "bonded": "Rh to 1 Al and 2 Rh; C to 1 Rh (×2); Cl to 1 Al and 2 Rh"}, "after": {"eV_against_the_top_on_the_structures_mesh": 0.0, "parting_Rh1–Cl6_Å": 3.69, "bonded": "Rh to 1 Al and 2 Rh; C to 1 Rh (×2); Cl to 1 Al and 2 Rh"}}, "at_the_top": {"bonds_to_the_slab_Å": {"Rh1–Al(s)": [2.4], "Rh1–Rh(s)": [2.77, 2.79], "C2–Rh(s)": [2.01], "C4–Rh(s)": [2.01], "Cl6–Al(s)": [2.33], "Cl6–Rh(s)": [2.62, 2.75]}, "own_bonds_Å": {"Rh1–C2": 1.98, "C2–O3": 1.18, "Rh1–C4": 1.99, "C4–O5": 1.18}, "bader_charge_e": -1.45, "bader_charges_e": {"Rh1": -0.19, "C2": 0.78, "O3": -1.09, "C4": 0.79, "O5": -1.09, "Cl6": -0.66}, "work_function_eV": {"clean": 5.05, "with_it": 5.36}, "d_band_centre_of_the_bonded_atoms_when_clean_eV": -1.61, "largest_move_of_a_slab_atom_Å": 0.19, "wavenumbers_cm-1": "49 49 63 79 81 119 162 205 210 222 337 358 380 406 446 530 1776 1803", "structure_Å": "Rh1 0.00 0.00 1.98; C2 -0.11 1.97 1.98; O3 -0.26 2.63 2.95; C4 -1.89 -0.62 1.99; O5 -2.53 -0.78 2.97; Cl6 0.20 -3.68 1.88; Al(s) 0.92 -0.65 -0.14; Rh(s) -0.01 1.91 -0.03; Rh(s) -1.84 -0.63 -0.02; Al(s) -0.98 -3.02 -0.02; Rh(s) 1.74 -3.13 -0.18; Rh(s) 0.04 -5.49 -0.18"}}, "notes": ["Another path has a saddle in rev-vdW-DF2, at +0.03 eV from this top."], "doubts": ["Some of these results are doubtful; see the notes after them."], "notes_on_the_results": {"doubts": ["On PET-MAD the molecule broke as it landed in 31 of 112 tries, so it probably also has a faster way to split than this one."]}, "run_times": ["a search for a fragment's poses with the learned potential PET-MAD (70 atoms): 886 s on 16 vCPUs (AMD EPYC).", "a search for a step's saddles with the learned potential PET-MAD (70 atoms): 892 s on 16 vCPUs (AMD EPYC).", "rev-vdW-DF2 search for a saddle and its ends in our DFT code, with the learned potential PET-MAD choosing the steps, 2 runs (70 atoms): 139 to 1,592 s each on 16 vCPUs (AMD EPYC, Intel Xeon).", "rev-vdW-DF2 relaxation of a slab in our DFT code (64 atoms): 21 s on 16 vCPUs (AMD EPYC).", "rev-vdW-DF2 single point on a slab in our DFT code, with a search for lower electronic states, 3 runs (64 to 70 atoms): 12 to 290 s each on 16 vCPUs (AMD EPYC).", "r²SCAN+rVV10 single point on a slab in our DFT code, with a search for lower electronic states, 2 runs (64 to 70 atoms): 72 to 105 s each on 16 vCPUs (AMD EPYC).", "optB88-vdW single point on a slab in our DFT code, with a search for lower electronic states, 2 runs (64 to 70 atoms): 21 to 35 s each on 16 vCPUs (AMD EPYC).", "RPBE single point on a slab in our DFT code, with a search for lower electronic states, 2 runs (64 to 70 atoms): 18 to 22 s each on 16 vCPUs (AMD EPYC).", "searches for saddles and their ends with a learned potential, and not DFT (70 atoms): 36 s on one shared H100.", "rev-vdW-DF2 force constants of an adsorbate by finite differences in our DFT code (70 atoms): 361 s on 16 vCPUs (AMD EPYC)."]}